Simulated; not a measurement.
{"formula": "Ba4Bi2O", "space_group": "P2_1/m", "property": "orbital make-up of the electronic states", "method": {"name": "r²SCAN+rVV10, with Löwdin's projections of the states", "program": "our DFT code", "known_error": "In our tests on 61 crystals, our DFT code and VASP agreed within 0.05 eV on a centre and 1 point on a share nine times in ten, but another choice of orbitals often changes a share by 10 to 60% of itself, and typically moves a centre by 0.1 eV, or by 0.3 for an early metal's d and 0.7 for a metal's p."}, "notes": ["Our DFT code projects the states on free atoms' orbitals, made orthogonal by Löwdin's method, and our own script averages over energy, so counts and shares are approximate.", "A shell's centre is the mean energy of the middle 80% of its filled states, over all its element's atoms, and its marks are the means around their 10% and 90% points. Its count includes its share of the bonds, so a formally empty shell has one too.", "What a shell has below the lowest energy that is counted, as in the 2s bands of N, O and F, is left out, so its count can be short.", "Energies are from the valence-band top, and states are counted down to −12 eV, or −17 for Ba 5p and Bi 6s. A shell may have gaps between its marks, so its centre is a mean and needn't be a level. Weight in a distant band can pull a mark far out, and the centre too.", "The shares of the highest filled and the lowest empty state are means over any states that are degenerate with them. Those within 0.3 eV can differ, since a flatter band nearby can outweigh that state.", "The rest of the states lies in shells that aren't named, such as most elements' outer s, or in no orbital, as between the atoms. At the lowest empty state it is so large that the named shells are a poor description. Most metals' empty p shells aren't projected on, so their neighbours' counts and shares take in part of that weight.", "The empty d shell of Ba is projected on for the shares, and not for the counts.", "The d shell of Ba is wide enough to take in part of the neighbours' states, so its weight in the filled states can be too high.", "These states are calculated without spin–orbit coupling, which would split Ba 5p and Bi 6p, and could mix or swap the make-up of the band edges.", "The remaining notes are on the crystal's structure and ground state.", "The ground state's two gaps alone don't show whether spin–orbit coupling has inverted the bands.", "Without spin–orbit coupling, the gap in r²SCAN+rVV10 of a compound of Pb, Bi or Po can be far wider than the real one, as it is in PbTe and Bi₂Te₃.", "With spin–orbit coupling a gap in r²SCAN+rVV10 is usually too narrow, unless the bands are inverted, so it needn't be nearer the real one than the gap without."], "caution": "The crystal's structure or ground state is in some doubt; see the notes after the results.", "structure": {"cell": {"a": 7.297, "b": 7.651, "c": 10.478, "beta": 111.38}, "sites": [["Ba", "2e", 0.0863, 0.25, 0.3512], ["Ba", "2e", 0.1312, 0.25, 0.9513], ["Ba", "4f", 0.4808, 0.5025, 0.731], ["Bi", "2e", 0.7009, 0.25, 0.0391], ["Bi", "2e", 0.8061, 0.25, 0.5858], ["O", "2e", 0.2983, 0.25, 0.2117]], "relaxed_in": "r²SCAN+rVV10", "starting_structure": "a calculated one from the Alexandria database"}, "values": {"filled_shells": {"Ba 5p": {"electrons_per_atom": 5.9, "centre_eV": -13.38, "lower_mark_eV": -13.7, "upper_mark_eV": -12.8}, "Bi 6s": {"electrons_per_atom": 1.8, "centre_eV": -9.35, "lower_mark_eV": -9.6, "upper_mark_eV": -9.3}, "Bi 6p": {"electrons_per_atom": 4.8, "centre_eV": -0.83, "lower_mark_eV": -1.5, "upper_mark_eV": -0.3}, "O 2p": {"electrons_per_atom": 5.2, "centre_eV": -3.16, "lower_mark_eV": -3.3, "upper_mark_eV": -3.0}}, "shares_within_0.3_eV_of_the_valence_band_top_percent": {"Bi 6p": 73, "Ba 5d": 21, "O 2p": 1, "the rest": 5}, "shares_within_0.3_eV_of_the_conduction_band_bottom_percent": {"Ba 5d": 67, "Bi 6p": 4, "Bi 6s": 3, "O 2p": 1, "the rest": 24}, "shares_of_the_highest_filled_state_percent": {"Bi 6p": 77, "Ba 5d": 16, "O 2p": 4, "the rest": 4}, "shares_of_the_lowest_empty_state_percent": {"Ba 5d": 28, "Bi 6s": 13, "Bi 6p": 3, "the rest": 56}}, "ground_state": {"method": "r²SCAN+rVV10", "program": "our DFT code", "energy_above_hull_meV_per_atom": 51, "magnetic_order": "none"}, "notes_on_the_results": {"notes": ["The highest energy at which Ba 5p holds most of the states is −12.43 eV, and the next band begins 2.80 eV above that.", "The remaining notes are on the crystal's structure and ground state.", "The crystal lies 51 meV per atom above another structure of this formula, one from the Materials Project in space group I4mm."]}, "run_times": {"this_property": ["Our DFT code, r²SCAN+rVV10 single point with density of states, 2 runs (14 atoms, 60 k-points, 384-point k-mesh for the density of states): 33 to 54 s each on 16 vCPUs (AMD EPYC).", "Of these, the runs added for the analysis of the shells (methods run: r²SCAN+rVV10) used 14 vCPU-minutes.", "Of these, the runs added for the analysis of the band edges (methods run: r²SCAN+rVV10) used 8.8 vCPU-minutes.", "A calculation may also rest on runs that weren't added for it."]}}